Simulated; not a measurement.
{"formula": "NaFeUN3", "space_group": "P2_1/m", "property": "refractive index and optical absorption", "method": {"name": "r²SCAN by independent particles, moved to HSE06's gap, without excitons, local fields, phonons or spin–orbit coupling", "program": "dft", "known_error": "We have no test on magnets, and in our tests on 54 other crystals with direct gaps over 1.2 eV, it missed the refractive index measured below the gap by 3% on average."}, "notes": ["Spin–orbit coupling, which is left out, splits a partly filled f shell, and may change the gap and this spectrum markedly.", "HSE06 can open a false gap in a magnetic chalcogenide, pnictide or intermetallic compound of V, Cr, Fe, Co or Ni that is really a metal, or make a real gap far too wide: in one of our tests three times the measured one.", "The onsets share the error of HSE06's gap. We have no test on such magnets, and in our tests on four magnetic dioxides of actinides HSE06 missed the measured gap by 0.3 eV on average.", "Coordinates of k are in the reciprocal axes of the conventional cell.", "The remaining notes are on the crystal's structure and ground state.", "A partly filled 5f shell has several states in r²SCAN, and a calculation can end in one that is up to 0.1 eV per atom above the lowest, with another gap and another ranking of the magnetic orders. In our tests against measurement, r²SCAN bound U₂N₃ too strongly, by 0.12 to 0.15 eV per atom, though it had UN's formation energy right.", "The ground state's moments on uranium are the spins alone, without the orbital moments that spin–orbit coupling brings. The real moments on uranium, and their order, may be quite different, or they may vanish.", "r²SCAN puts the filled 5f levels of uranium too high and the empty ones too low, so the real gap may be much wider than r²SCAN's.", "With spin–orbit coupling a gap in r²SCAN is usually too narrow, so it needn't be nearer the real one than the gap without.", "r²SCAN can choose the wrong magnetic order, or give one to a crystal that really has none."], "caution": "Some of these results are doubtful; see the notes after them.", "structure": {"cell": {"a": 6.81, "b": 3.53, "c": 8.495, "beta": 102.21}, "sites": [["Na", "2e", 0.165, 0.25, 0.1508], ["Fe", "2e", 0.0381, 0.25, 0.6125], ["U", "2e", 0.6642, 0.25, 0.1518], ["N", "2e", 0.1285, 0.25, 0.8404], ["N", "2e", 0.5502, 0.25, 0.8848], ["N", "2e", 0.8737, 0.25, 0.4066]], "relaxed_in": "r²SCAN", "starting_structure": "a calculated one from the Alexandria database"}, "values": {"refractive_index_at_long_wavelengths": 2.51, "electronic_permittivity": 6.29, "refractive_index_at_589_nm": 2.8, "refractive_index_at_589_nm_by_polarisation": {"at 28° from a": 2.06, "at 40° from c": 3.01, "along b": 3.19}, "birefringence_at_long_wavelengths": 0.802, "birefringence_at_589_nm": 1.125, "abbe_number": null, "onset_of_direct_absorption_at_1_per_μm_eV": 2.36, "onset_above_band_gap_eV": 0.08, "onset_of_direct_absorption_at_10_per_μm_eV": 2.56, "direct_absorption_at_589_nm_per_μm": 0, "efficiency_of_an_ideal_solar_cell_0.5_μm_thick_by_direct_absorption_percent": 14.5}, "ground_state": {"method": "r²SCAN", "program": "dft", "energy_above_hull_meV_per_atom": 110, "magnetic_order": "antiferromagnetic"}, "notes_on_the_results": {"notes": ["Every transition is moved up by 1.78 eV, which makes the least direct gap 2.36 eV, as in HSE06. The band gap in HSE06 is 2.28 eV, and without phonons nothing is absorbed between the two.", "The transition across r²SCAN's least direct gap, at a point near k = (0.5, 0.36, 0), is forbidden or nearly so: its Kane energy 2|p|²/m is under 0.01 eV. No transition at that point up to 3.0 eV higher has a mean Kane energy of 1 eV.", "Some polarisation reaches 1 per μm at 2.36 eV, and at 2.56 eV all of them do, a spread of 0.20 eV. The first polarisation lies along b and the last at 29° from a, 90° apart.", "Up to 9 eV, the mean ε₂, smoothed by 0.1 eV, has peaks of 6.0 at 3.0 eV, 7.0 at 5.0 eV and 6.6 at 5.8 eV.", "The mean index rises by 0.4773 from 656 to 486 nm, for an Abbe number of 3.8, which doesn't count, since the crystal absorbs at or near those wavelengths.", "Sunlight (AM1.5G) offers 9.3 mA/cm² above the band gap of 2.28 eV, of which a film 500 nm thick on a mirror, with no reflection at its front, absorbs 8.0 by direct transitions. With only the radiative loss of a perfect absorber with that gap, a film's efficiency would be 14.5%. That is as uncertain as the absorption near the edge.", "The shift exceeds the gap that it corrects, so the strength of the absorption near the edge is uncertain. Where that absorption is strong, the index is uncertain too, even at long wavelengths. In a magnet one shift for all transitions is crude, and those within an ion's own shell, which colour many such crystals, are missing. With uranium, spin–orbit coupling could lower the edge by anything from almost nothing to about 1.2 eV, and no value from this spectrum is corrected for that. If p, d or f levels of uranium form a band edge, spin–orbit coupling mixes them, which can brighten a weak or forbidden transition, though not one that parity forbids, and can shrink the spread between polarisations. r²SCAN misplaces the f levels of uranium, so the transitions from or to them are unreliable."]}, "run_times": {"this_property": ["HSE06 single point with band energies, 2 runs (12 atoms, 48 k-points, bands at 7 k-points, spin-polarised): 6.2 to 8.6 min each on 16 vCPUs (Intel Xeon).", "PBEsol+U single point, 2 runs (12 atoms, 18 k-points, spin-polarised): 14 to 48 s each on 4 vCPUs (Intel Xeon).", "PBEsol+U search for the lowest filling of the orbitals (12 atoms, 18 k-points, spin-polarised, light settings): 35 s on 4 vCPUs (Intel Xeon).", "r²SCAN single point with independent-particle optics, 2 runs (12 atoms, 210 k-points, spin-polarised): 2.2 min (1 k-point for the optics, 51 empty bands) and 14 min (75 empty bands, k·p interpolation between the k-points) on 16 vCPUs (Intel Xeon).", "Together these used 8.5 vCPU-hours."]}}